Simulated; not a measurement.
{"formula": "Na3Mg2F7", "space_group": "I4/mmm", "property": "effective masses", "method": {"name": "r²SCAN without spin–orbit coupling or phonons, as the bare bands' conductivity masses, averaged over each edge's carriers at 300 K", "program": "The DFT code and BoltzTraP2 26.3.1", "known_error": "We have no test on bands as narrow as its holes', whose masses depend strongly on the functional, and whose real carriers often hop as small polarons, while in our tests the electrons' masses of 12 semiconductors were 8% off HSE06's."}, "notes": ["A carrier's mass is the harmonic mean over directions.", "The distance to the next band is the least at one k-point, among the states within 0.1 eV of the edge.", "Coordinates of k are in the reciprocal axes of the conventional cell.", "The remaining notes are on the crystal's structure and ground state.", "The gap of a halide in r²SCAN is typically 25 to 35% too narrow, by our tests."], "structure": {"cell": {"a": 3.869, "c": 19.412}, "sites": [["Na", "2a", 0, 0, 0], ["Na", "4e", 0, 0, 0.1867], ["Mg", "4e", 0, 0, 0.3989], ["F", "2b", 0, 0, 0.5], ["F", "4e", 0, 0, 0.2988], ["F", "8g", 0, 0.5, 0.0992]], "relaxed_in": "r²SCAN", "starting_structure": "a calculated one from the Alexandria database"}, "values": {"electron_mass_mₑ": 0.58, "electron_masses_by_direction_mₑ": {"in the ab plane": 0.57, "along c": 0.59}, "electron_density_of_states_mass_mₑ": 0.57, "effective_density_of_conduction_states_at_300_K_per_cm3": 1.1e+19, "conduction_bottom_at": "Γ", "distance_to_the_next_conduction_band_eV": 1.47, "hole_mass_mₑ": 6.6, "hole_masses_by_direction_mₑ": {"in the ab plane": 8.0, "along c": 4.9}, "hole_density_of_states_mass_mₑ": 8.4, "effective_density_of_valence_states_at_300_K_per_cm3": 6.2e+20, "valence_top_at": "zone-boundary point k = (0.5, 0.5, 0)", "distance_to_the_next_valence_band_eV": 0.0}, "ground_state": {"method": "r²SCAN", "program": "dft", "energy_above_hull_meV_per_atom": 54, "magnetic_order": "none"}, "run_times": {"this_property": ["r²SCAN single point with band energies, 4 runs (12 atoms, 72 k-points): from 7 s (bands at 11 k-points) to 19 s (bands at 107 k-points) on 4 vCPUs (Intel Xeon), summing to 43 s.", "r²SCAN single point with band energies, 3 runs (12 atoms, 72 k-points): from 5 s (bands at 177 k-points) to 13 s (bands at 320 k-points) on 16 vCPUs (Intel Xeon), summing to 29 s.", "BoltzTraP2, band interpolation and Boltzmann transport (12 atoms, 7 bands, 315 irreducible k-points): 21 s on 4 vCPUs (AMD EPYC).", "Together these used 12 vCPU-minutes."]}}